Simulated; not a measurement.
{"formula": "Pt3V2Se8", "space_group": "Pbam", "property": "spin–orbit splittings at the band edges", "method": {"name": "r²SCAN with spin–orbit coupling", "program": "dft", "known_error": "In our tests on 11 semiconductors with no atom heavier than tellurium, r²SCAN's split-off energies were typically 5% under the measured ones (in Carrier and Wei, arXiv:cond-mat/0403409), while its gaps are usually too narrow, and its spin splittings have had only one test against measurement (Sakano et al., arXiv:1205.3005)."}, "notes": ["The bands, and so the gap, were made self-consistent with spin–orbit coupling, with no atom moved.", "The crystal has an inversion, which with time reversal keeps every level twofold, so no band's spins are split.", "Coordinates of k are in the reciprocal axes of the conventional cell."], "caution": "The crystal's structure or ground state is in some doubt; see the notes after the results.", "values": {"r²SCAN_gap_without_the_coupling_eV": 0.46, "r²SCAN_gap_with_the_coupling_eV": 0.46, "valence_top_at": "near k = (0.17, 0, 0)", "conduction_bottom_at": "zone-boundary point k = (0, 0, 0.5)", "valence_spin_splitting_meV": 0, "valence_spin_splitting_coefficient_α_eV_Å": 0, "conduction_spin_splitting_meV": 0, "conduction_spin_splitting_coefficient_α_eV_Å": 0}, "structure": {"cell": {"a": 10.767, "b": 14.961, "c": 3.55}, "sites": [["Pt", "2a", 0, 0, 0], ["Pt", "4g", 0.135, 0.276, 0], ["V", "4h", 0.2056, 0.8726, 0.5], ["Se", "4g", 0.0408, 0.8407, 0], ["Se", "4g", 0.2262, 0.994, 0], ["Se", "4h", 0.0652, 0.3777, 0.5], ["Se", "4h", 0.2376, 0.709, 0.5]], "relaxed_in": "r²SCAN", "starting_structure": "a guess, made by putting other elements into another crystal's structure, and relaxing or resizing it with learned potentials"}, "ground_state": {"method": "r²SCAN", "program": "dft", "energy_above_hull_meV_per_atom": 56, "magnetic_order": "none"}, "notes_on_the_results": {"notes": ["Without the coupling, neither edge is a threefold level that lies clear of the other bands, so no split-off energy is given.", "The remaining notes are on the crystal's structure and ground state.", "In r²SCAN, a gap as narrow as this crystal's is often half the real one, or less."]}, "run_times": {"this_property": ["r²SCAN+SOC single point with band energies (26 atoms, 24 k-points, with a search for the band edges over many further k-points): 65 s on 16 vCPUs (Intel Xeon)."]}}